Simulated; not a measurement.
{"material": "amorphous Hf₆₇Si₂₆Al₇ oxynitride with 18% N", "family": "amorphous high-κ oxides", "design": {"base": "Hf", "second": "Si", "second_percent": 26, "third": "Al", "third_percent": 7, "fourth": null, "fourth_percent": 0, "nitrogen": 18}, "nominal_atomic_percent": {"Al": 2.5, "Hf": 23.91, "N": 11.58, "O": 52.74, "Si": 9.28}, "method": "One cell of this glass, which learned potentials quenched from the melt and DFT then relaxed. One cell's values scatter about the glass's. Springs kept the hot anions from pairing. So fast a quench leaves more disorder than a real glass has, and the composition may really crystallise or unmix. VASP then calculated the cells in r²SCAN+rVV10 at one k-point, without spin. A cell counts as relaxed if no force is over 0.15 eV/Å. A learned potential proposes how the ions follow a strain or a field, and directions in which it slides are pinned. That can leave one cell's modulus a fifth too high. The moduli are Voigt's averages, an upper bound. Neighbours are counted within 1.32 times the cation's usual distance to its three nearest anions, and their means are over the cations. The mean bond length averages each kind of bond's median. The formation energy is from the elements' crystals and molecules, whose runs had their own cutoff and k-meshes, with no correction. The electrons' responses are plain r²SCAN's. The spectrum is of independent electrons on a finer mesh, with the empty bands raised by HSE06's shift. Tauc's line is fitted where α is 30,000 to 200,000 per cm, and no gap is given where it ends well below the cells' lowest transitions. The index is at 633 nm, from ε∞ in a finite field, with that spectrum's dispersion.", "check_against_measurements": {"summary": "Against measurements on dense films and bulk glasses of oxides and oxynitrides, this method's mean error, and its root-mean-square error in a change, were: density 1% low and 5% (45 cases); Young's modulus 18% low and 21% (29 cases); index 1% high and 3% (34 cases); dielectric constant κ 3% low and 37% (76 cases); Tauc gap 13% low and 23% (31 cases, and 1 with no value). Over amorphous materials of all sorts, they were 1% high and 2% for 50 bond lengths, and 1% high and 13% for 53 coordination numbers. No formation energy or thermal conductivity was compared.", "properties": {"density": {"bar": "met", "least_change_taken_as_resolved": "12%"}, "Young's modulus": {"bar": "missed, with an error in a change of 21% (23% among films), against a bar of 11% and 64% for predicting no change", "least_change_taken_as_resolved": "26%"}, "refractive index": {"bar": "missed, with an error in a change of 4.1% among films, against a bar of 3.5% and 19% for predicting no change", "least_change_taken_as_resolved": "7%"}, "dielectric constant κ": {"bar": "missed, with an error in a change of 37% (45% among films), against a bar of 15% and 90% for predicting no change", "least_change_taken_as_resolved": "57%"}, "Tauc gap": {"bar": "missed, with an error in a change of 23%, against a bar of 9% and 39% for predicting no change", "least_change_taken_as_resolved": "26%"}, "mean bond length": {"bar": "missed, with an error in a change of 2.7% among films, against a bar of 2% and 22% for predicting no change", "least_change_taken_as_resolved": "4%"}, "mean coordination number": {"bar": "missed, with an error in a change of 13% (15% among films), against a bar of 10% and 69% for predicting no change", "least_change_taken_as_resolved": "17%"}}}, "atoms_in_the_cell": {"Al": 3, "Hf": 23, "N": 11, "O": 52, "Si": 9}, "density_g_per_cm3": 7.615, "youngs_modulus_gpa": 147.981, "mean_coordination": 5.457, "mean_bond_length_angstrom": 2.016, "formation_energy_ev_per_atom": -3.093, "static_dielectric_constant": 15.261, "refractive_index": 2.064, "tauc_gap_ev": 4.468, "bulk_modulus_gpa": 120.269, "shear_modulus_gpa": 57.139, "electronic_dielectric_constant": 4.114, "hse06_gap_between_levels_at_gamma_ev": 4.031, "failures": [], "structure_from_the_learned_potential": {"cubic_cell_side_angstrom": 10.599, "positions_angstrom": {"Al": [[0.649, 6.076, 3.686], [10.091, 7.346, 8.988], [0.105, 6.088, 6.685]], "Hf": [[4.975, 0.825, 8.338], [6.929, 8.292, 9.659], [4.608, 1.181, 5.069], [0.478, 2.665, 7.597], [9.161, 5.902, 0.824], [1.83, 5.096, 9.292], [5.32, 6.639, 1.647], [6.177, 3.013, 2.427], [5.653, 4.38, 9.946], [8.463, 0.236, 4.069], [1.591, 1.577, 10.244], [8.388, 4.669, 7.782], [1.812, 2.94, 4.298], [7.971, 7.322, 3.502], [9.095, 0.173, 8.463], [1.846, 9.584, 8.227], [0.503, 0.062, 2.18], [9.019, 2.596, 10.515], [4.176, 9.632, 0.212], [7.53, 7.821, 6.539], [1.888, 7.514, 0.958], [4.171, 4.021, 7.137], [4.306, 7.429, 8.505]], "N": [[5.652, 6.701, 10.3], [10.576, 1.406, 0.787], [7.648, 6.095, 5.044], [0.686, 0.843, 8.514], [5.283, 9.479, 9.08], [4.917, 4.534, 1.508], [8.228, 0.59, 10.317], [1.21, 6.508, 5.346], [9.101, 6.628, 7.477], [2.805, 8.274, 9.713], [7.862, 3.452, 6.076]], "O": [[0.369, 6.395, 10.487], [8.003, 9.134, 8.043], [3.871, 8.078, 1.537], [5.937, 7.846, 3.287], [10.296, 4.374, 6.866], [3.14, 0.367, 9.332], [4.637, 2.819, 9.079], [3.971, 0.303, 6.745], [4.744, 0.822, 1.019], [7.38, 6.28, 1.806], [2.16, 1.328, 3.198], [1.246, 9.737, 6.314], [5.861, 3.988, 4.234], [8.707, 4.692, 9.814], [0.841, 1.758, 5.748], [2.589, 5.271, 0.551], [3.339, 2.84, 5.492], [2.244, 3.712, 7.717], [6.996, 3.231, 0.497], [4.503, 2.034, 3.097], [2.996, 7.98, 7.039], [3.586, 7.69, 4.48], [5.779, 8.542, 5.78], [4.58, 10.094, 4.008], [8.731, 7.484, 10.225], [8.222, 8.909, 4.737], [1.837, 6.582, 2.613], [9.739, 6.544, 2.8], [10.552, 10.293, 4.159], [9.162, 2.508, 8.456], [3.85, 5.372, 8.812], [9.737, 1.897, 3.433], [0.139, 4.257, 3.892], [1.003, 6.482, 8.153], [8.834, 9.939, 2.227], [6.804, 1.119, 5.057], [6.597, 9.336, 0.888], [9.332, 0.396, 6.227], [0.757, 3.406, 9.676], [3.781, 5.701, 6.177], [7.214, 1.116, 2.364], [9.681, 3.92, 1.495], [7.134, 1.062, 7.73], [2.92, 2.689, 1.034], [6.279, 7.21, 7.929], [5.433, 2.4, 6.641], [8.047, 3.871, 3.377], [2.666, 4.206, 3.081], [0.629, 8.913, 1.389], [2.44, 0.169, 1.193], [10.563, 9.035, 8.778], [6.362, 4.565, 8.09]], "Si": [[0.274, 0.19, 5.677], [2.813, 6.972, 5.715], [3.251, 4.236, 1.603], [4.945, 8.569, 4.42], [3.469, 1.327, 1.949], [7.307, 4.452, 4.816], [7.659, 10.572, 1.189], [9.592, 3.445, 3.049], [7.041, 2.049, 6.44]]}}, "structure_relaxed_by_dft": {"cubic_cell_side_angstrom": 10.576, "positions_angstrom": {"Al": [[0.671, 6.043, 3.658], [10.089, 7.347, 8.977], [0.116, 6.077, 6.676]], "Hf": [[4.974, 0.833, 8.329], [6.924, 8.282, 9.618], [4.575, 1.188, 5.077], [0.49, 2.677, 7.569], [9.122, 5.904, 0.817], [1.845, 5.081, 9.275], [5.301, 6.645, 1.651], [6.151, 2.987, 2.436], [5.75, 4.409, 9.934], [8.417, 0.227, 4.04], [1.589, 1.586, 10.214], [8.355, 4.66, 7.736], [1.819, 2.965, 4.305], [7.97, 7.301, 3.497], [9.115, 0.166, 8.443], [1.885, 9.575, 8.183], [0.482, 0.065, 2.163], [8.98, 2.585, 10.484], [4.182, 9.624, 0.21], [7.528, 7.822, 6.524], [1.876, 7.5, 0.931], [4.219, 4.013, 7.163], [4.303, 7.379, 8.424]], "N": [[5.687, 6.656, 10.277], [10.54, 1.393, 0.756], [7.642, 6.069, 5.051], [0.698, 0.853, 8.476], [5.272, 9.454, 9.042], [4.922, 4.524, 1.49], [8.182, 0.574, 10.29], [1.24, 6.441, 5.33], [9.096, 6.618, 7.486], [2.822, 8.241, 9.668], [7.871, 3.402, 6.051]], "O": [[0.356, 6.363, 10.45], [8.02, 9.109, 8.022], [3.858, 8.06, 1.517], [5.941, 7.844, 3.294], [10.272, 4.373, 6.84], [3.147, 0.381, 9.332], [4.682, 2.826, 9.074], [3.914, 0.316, 6.753], [4.735, 0.835, 1.043], [7.361, 6.28, 1.812], [2.136, 1.341, 3.207], [1.22, 9.711, 6.283], [5.833, 3.959, 4.257], [8.508, 4.704, 9.794], [0.828, 1.761, 5.711], [2.561, 5.272, 0.564], [3.347, 2.881, 5.505], [2.27, 3.677, 7.737], [6.993, 3.172, 0.542], [4.468, 2.037, 3.116], [2.973, 8.024, 7.005], [3.597, 7.643, 4.461], [5.744, 8.536, 5.804], [4.538, 10.076, 4.006], [8.734, 7.504, 10.223], [8.195, 8.879, 4.747], [1.857, 6.601, 2.611], [9.727, 6.511, 2.785], [10.497, 10.269, 4.135], [9.139, 2.52, 8.44], [3.873, 5.337, 8.85], [9.685, 1.869, 3.365], [0.133, 4.236, 3.862], [1.026, 6.468, 8.131], [8.778, 9.87, 2.218], [6.77, 1.086, 5.041], [6.527, 9.295, 0.887], [9.3, 0.415, 6.219], [0.725, 3.411, 9.656], [3.821, 5.766, 6.285], [7.172, 1.08, 2.372], [9.648, 3.918, 1.465], [7.131, 1.033, 7.721], [2.905, 2.695, 1.035], [6.292, 7.191, 7.92], [5.432, 2.36, 6.636], [8.018, 3.861, 3.36], [2.669, 4.216, 3.076], [0.609, 8.894, 1.351], [2.416, 0.181, 1.193], [10.568, 9.03, 8.748], [6.308, 4.552, 7.99]], "Si": [[0.258, 0.194, 5.645], [2.813, 6.968, 5.712], [3.255, 4.238, 1.594], [4.936, 8.558, 4.421], [3.441, 1.334, 1.96], [7.294, 4.424, 4.815], [7.609, 10.522, 1.179], [9.56, 3.431, 3.016], [7.042, 2.007, 6.423]]}}, "run_times": ["melt and quench on the learned potential PET-MAD-S 1.6 (with VASP's single points, to correct its pressure), 6 runs (98 to 101 atoms): 7,273 to 10,725 s each on 4 vCPUs (AMD EPYC).", "r²SCAN+rVV10 relaxation in VASP, 6 runs (98 to 101 atoms): 303 to 1,245 s each on 16 vCPUs (AMD EPYC, Intel Xeon).", "r²SCAN response to a field in VASP, 4 runs (98 to 101 atoms): 749 to 1,607 s each on 16 vCPUs (AMD EPYC, Intel Xeon).", "r²SCAN+rVV10 force constants in VASP, 4 runs (98 to 101 atoms): 537 to 787 s each on 16 vCPUs (AMD EPYC, Intel Xeon).", "r²SCAN+rVV10 elastic constants in VASP, 6 runs (98 to 101 atoms): 821 to 1,549 s each on 16 vCPUs (AMD EPYC, Intel Xeon).", "HSE06 levels in VASP, 4 runs (98 to 101 atoms): 151 to 226 s each on 16 vCPUs (AMD EPYC, Intel Xeon).", "r²SCAN optical spectrum in VASP, 4 runs (98 to 101 atoms): 495 to 1,010 s each on 16 vCPUs (AMD EPYC, Intel Xeon)."]}